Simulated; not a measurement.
{"formula": "InTe", "space_group": "P-6m2", "property": "lattice thermal conductivity", "of": {"temperature_K": 300}, "method": {"name": "the phonons' Boltzmann equation with three-phonon, four-phonon and isotope scattering, and wave-like tunnelling between branches, on forces from r²SCAN+rVV10", "program": "The DFT code, phono3py 4.13 and FourPhonon 1.3, with our own scripts for the force constants", "known_error": "In our test of r²SCAN+rVV10 near 300 K on 14 crystals of layers or chains, and none of molecules, it was typically a factor of 1.4 from the measured value, and mostly too high."}, "notes": ["The conductivity is a mean over directions, for the perfect lattice as it is at 0 K, whether or not that survives to this temperature.", "The force constants were fitted to the forces in 108 randomly displaced supercells, with Born charges found by perturbation theory with r²SCAN.", "Across weak bonds the value is the least sure: in three layered crystals, other random supercells moved it by 11 to 24%, and the ratio of the best direction to the worst by up to 37%.", "The strongest bonds set the cubic forces' share, which says little of a loosely held atom.", "The carriers' medians are weighted by the heat that each mode carries, and that of the free path needn't be the product of the other two. These medians follow whichever modes still carry the heat, so more scattering can raise them.", "The carriers' speed along a direction is only its part that way, and the figures that name no direction are of the mean.", "Branches are counted from the lowest at each wavevector.", "The phonons' mesh has 1,445 wavevectors, and a listed mode's share of the heat is that of all its equivalent wavevectors together. The modes nearest Γ also stand for the longer waves that the mesh misses, so their shares, and those of the lowest frequencies, depend on the mesh. The four-phonon rates are sampled at random, so the lifetime and share of a mode that is scattered mostly that way can be far off.", "Tunnelling between branches is in the conductivity, and is left out of the shares of the heat and of the medians.", "The grains' walls are taken to scatter every phonon. The values by axis within one grain include tunnelling.", "An element's sites are numbered in the order in which the structure lists them.", "Wavevectors q are in the reciprocal axes of the conventional cell.", "The values leave out spin–orbit coupling.", "The remaining notes are on the crystal's structure and ground state.", "Without spin–orbit coupling, a narrow gap in r²SCAN+rVV10 of a compound of Sb, Te, Hg or Tl can be too wide as well as too narrow."], "values": {"conductivity_W_per_m_K": 5.1, "conductivity_by_axis_W_per_m_K": {"a": 7.1, "b": 7.1, "c": 1.1}, "isotopically_pure_conductivity_W_per_m_K": 5.2, "conductivity_in_100_nm_grains_W_per_m_K": 2.7, "conductivity_by_axis_within_one_100_nm_grain_W_per_m_K": {"a": 3.8, "b": 3.8, "c": 0.6}, "frequency_below_which_heat_is_carried_in_100_nm_grains_cm-1": {"50%": 38, "90%": 64}, "percent_of_heat_by_the_lowest_three_branches_in_100_nm_grains": 37, "lattice_thermal_diffusivity_mm2_per_s": 4.5, "isochoric_heat_capacity_MJ_per_m3_K": 1.13, "heat_carriers": {"median_free_path_nm": 92, "median_speed_km_per_s": 1.4, "median_lifetime_ps": 50, "percent_of_heat_capacity_that_carries_half_the_heat": 2.1}, "heat_carriers_along_the_best_direction": {"median_speed_km_per_s": 1.2, "median_lifetime_ps": 49, "percent_of_heat_capacity_that_carries_half_the_heat": 1.4}, "heat_carriers_along_the_worst_direction": {"median_speed_km_per_s": 0.67, "median_lifetime_ps": 67, "percent_of_heat_capacity_that_carries_half_the_heat": 0.4}, "frequency_below_which_heat_is_carried_cm-1": {"50%": 31, "90%": 57}, "percent_of_heat_by_frequency_cm-1": {"0 to 10": 8, "10 to 20": 19, "20 to 30": 18, "30 to 40": 28, "40 to 50": 10, "50 to 60": 10, "60 to 70": 5, "over 70": 3}, "percent_of_heat_by_branch": {"1": 12, "2": 17, "3": 22, "4": 8, "5": 14, "6": 8, "7 to 24": 19}, "modes_that_carry_the_most_heat": [{"branch": 2, "at": "q = (1/17, 0, 0)", "equivalent_wavevectors": 6, "frequency_cm-1": 9, "speed_km_per_s": 1.7, "lifetime_ps": 650, "percent_of_heat": 4.4}, {"branch": 3, "at": "q = (1/17, 0, 0)", "equivalent_wavevectors": 6, "frequency_cm-1": 17, "speed_km_per_s": 3.0, "lifetime_ps": 200, "percent_of_heat": 4.4}, {"branch": 3, "at": "q = (1/17, 0, 1/5)", "equivalent_wavevectors": 12, "frequency_cm-1": 18, "speed_km_per_s": 2.9, "lifetime_ps": 100, "percent_of_heat": 3.3}, {"branch": 2, "at": "q = (1/17, 0, 1/5)", "equivalent_wavevectors": 12, "frequency_cm-1": 10, "speed_km_per_s": 1.6, "lifetime_ps": 180, "percent_of_heat": 2.0}, {"branch": 5, "at": "q = (1/17, 1/17, 1/5)", "equivalent_wavevectors": 12, "frequency_cm-1": 28, "speed_km_per_s": 2.5, "lifetime_ps": 100, "percent_of_heat": 2.0}, {"branch": 1, "at": "q = (1/17, 0, 1/5)", "equivalent_wavevectors": 12, "frequency_cm-1": 9, "speed_km_per_s": 1.5, "lifetime_ps": 160, "percent_of_heat": 1.4}, {"branch": 5, "at": "q = (1/17, 1/17, 0)", "equivalent_wavevectors": 6, "frequency_cm-1": 27, "speed_km_per_s": 2.5, "lifetime_ps": 120, "percent_of_heat": 1.3}, {"branch": 3, "at": "q = (2/17, 1/17, 2/5)", "equivalent_wavevectors": 24, "frequency_cm-1": 26, "speed_km_per_s": 1.6, "lifetime_ps": 86, "percent_of_heat": 1.3}], "heat_capacity_weighted_anharmonic_linewidth_percent_of_frequency": 1.1, "cubic_forces_at_classical_thermal_displacements_percent_of_harmonic": 19, "four_phonon_percent_of_heat_carrying_phonons_scattering": 17, "tunnelling_percent_of_conductivity": 1}, "measured": ["Measured on InTe (I4/mcm): thermal conductivity 1 W/(m K) (300 K).", "Measured on InTe (I4/mcm): thermal conductivity 1.2 W/(m K) (single crystal, along c, 300 K, less the electrons' part, PPMS thermal transport option).", "Measured on InTe (I4/mcm): thermal conductivity 0.5 W/(m K) (300 K, lattice part, approximate)."], "structure": {"cell": {"a": 4.312, "c": 17.774}, "sites": [["In", "2g", 0, 0, 0.0782], ["In", "2h", "1/3", "2/3", 0.4218], ["Te", "2g", 0, 0, 0.3443], ["Te", "2i", "2/3", "1/3", 0.1558]], "relaxed_in": "r²SCAN+rVV10", "starting_structure": "a guess, made by putting other elements into another crystal's structure, and relaxing or resizing it with learned potentials"}, "ground_state": {"method": "r²SCAN+rVV10", "program": "dft", "energy_above_hull_meV_per_atom": 0, "magnetic_order": "none"}, "notes_on_the_results": {"notes": ["The conductivity would be 25% higher without four-phonon scattering, and 10% lower in the relaxation-time approximation.", "Our own correction for the longest sound waves, which phono3py's mesh samples poorly, gives 8% of the conductivity.", "By the fitted force constants, the lowest optical mode at Γ is 17 cm⁻¹, moving the atoms mostly perpendicular to c, with 51% of its kinetic energy on Te (26% on Te2 and 25% on Te1) and 49% on In (25% on In2 and 24% on In1); and the lowest mode of the waves that double the cell, at A, is 11 cm⁻¹, moving the atoms mostly perpendicular to c, with 52% of its kinetic energy on Te (51% on Te1) and 48% on In (47% on In2). Under 40 cm⁻¹ the fit can be off by tens of cm⁻¹, and can hide a weak instability. A mode can be low because its atoms are heavy, so these shares needn't show which atom is held most loosely.", "A separate calculation of its harmonic spectrum, by frozen waves, found no imaginary mode at its own wavevectors."]}, "run_times": {"this_property": ["Drawing of randomly displaced supercells: 1 s on 4 vCPUs (AMD EPYC).", "r²SCAN+rVV10 single point, 88 runs: from 8 s (24 atoms, 9 k-points) to 43 s (40 atoms, 24 k-points) on 16 vCPUs (AMD EPYC), summing to 18 min.", "r²SCAN+rVV10 single point, 24 runs: from 18 s (32 atoms, 4 k-points) to 27 s (24 atoms, 8 k-points) on 4 vCPUs (AMD EPYC), summing to 9.6 min.", "r²SCAN DFPT permittivity and Born charges with their ground state (8 atoms, 243 k-points, further k-points of its own for the field's response): 46 s on 16 vCPUs (AMD EPYC).", "phono3py and FourPhonon, phonon Boltzmann transport with three-phonon scattering and randomly sampled four-phonon processes, after a fit of force constants to given forces (8 atoms, 1,445 three-phonon q-points): 4.8 min on 16 vCPUs (AMD EPYC).", "Together these used 7.0 vCPU-hours."]}}